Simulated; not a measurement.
{"formula": "Mn2Ni3Pt2", "space_group": "C2/m", "property": "altermagnetism and spin splitting", "method": {"name": "r²SCAN", "program": "dft", "known_error": "Its classing of a given order agreed with a second analysis for all 137 antiferromagnets in our tests, so it is as sure as the calculated order and structure."}, "notes": ["The values leave out spin–orbit coupling.", "The remaining notes are on the crystal's structure and ground state.", "r²SCAN can give a metal moments that are too large, or that the real one lacks, and can choose the wrong order."], "structure": {"cell": {"a": 8.312, "b": 3.697, "c": 5.936, "beta": 98.2}, "sites": [["Mn", "4i", 0.2921, 0, 0.8493], ["Ni", "2a", 0, 0, 0], ["Ni", "4i", 0.1381, 0, 0.4304], ["Pt", "4i", 0.4232, 0, 0.281]], "relaxed_in": "r²SCAN", "starting_structure": "a calculated one from the Alexandria database"}, "values": {"is_altermagnet": false, "largest_spin_moment_within_a_sphere_μB": 3.79}, "ground_state": {"method": "r²SCAN", "program": "dft", "energy_above_hull_meV_per_atom": 103, "magnetic_order": "antiferromagnetic"}, "notes_on_the_results": {"notes": ["In the calculated order, spins are parallel out to 2.60 Å, and opposed in all of the Mn–Ni2 pairs at 2.63 Å and in none of the Ni1–Ni2 pairs at 2.65 Å. An element's sites are numbered as they come in the structure. The real crystal's pattern can be another.", "It isn't an altermagnet, since a translation takes one spin's atoms to the other's, which makes the two spins' bands the same at every k-point. None of the orders that were searched is one."]}}